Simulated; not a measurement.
{"formula": "HgScI3", "space_group": "C2/m", "property": "orbital make-up of the electronic states", "method": {"name": "r²SCAN+rVV10, with Löwdin's projections of the states", "program": "our DFT code", "known_error": "In our tests on 61 crystals, our DFT code and VASP agreed within 0.05 eV on a centre and 1 point on a share nine times in ten, but another choice of orbitals often changes a share by 10 to 60% of itself, and typically moves a centre by 0.1 eV, or by 0.3 for an early metal's d and 0.7 for a metal's p."}, "notes": ["Our DFT code projects the states on free atoms' orbitals, made orthogonal by Löwdin's method, and our own script averages over energy, so counts and shares are approximate.", "A shell's centre is the mean energy of the middle 80% of its filled states, over all its element's atoms, and its marks are the means around their 10% and 90% points. Its count includes its share of the bonds, so a formally empty shell has one too.", "Energies are from the valence-band top, and states are counted down to −17 eV. A shell may have gaps between its marks, so its centre is a mean and needn't be a level. Weight in a distant band can pull a mark far out, and the centre too.", "The shares of the highest filled and the lowest empty state are means over any states that are degenerate with them. Those within 0.3 eV can differ, since a flatter band nearby can outweigh that state.", "The d shell of Sc is wide enough to take in part of the neighbours' states, so its weight in the filled states can be too high.", "These states are calculated without spin–orbit coupling, which would split Hg 5d and I 5p.", "The remaining notes are on the crystal's structure and ground state.", "The gap of a halide in r²SCAN+rVV10 is typically 25 to 35% too narrow, by our tests."], "caution": "Some of these results are doubtful; see the notes after them.", "structure": {"cell": {"a": 7.188, "b": 12.294, "c": 9.535, "beta": 102.96}, "sites": [["Hg", "4g", 0, 0.1465, 0], ["Sc", "4h", 0, 0.3321, 0.5], ["I", "4i", 0.2946, 0, 0.3185], ["I", "8j", 0.2279, 0.1717, 0.6808]], "relaxed_in": "r²SCAN+rVV10", "starting_structure": "a calculated one from the Open Quantum Materials Database"}, "values": {"filled_shells": {"Hg 5d": {"electrons_per_atom": 10.0, "centre_eV": -4.41, "lower_mark_eV": -4.5, "upper_mark_eV": -4.3}, "Sc 3d": {"electrons_per_atom": 1.6, "centre_eV": null, "lower_mark_eV": null, "upper_mark_eV": -1.0}, "I 5p": {"electrons_per_atom": 5.3, "centre_eV": -2.21, "lower_mark_eV": -3.6, "upper_mark_eV": -0.9}}, "shares_within_0.3_eV_of_the_valence_band_top_percent": {"I 5p": 22, "Sc 3d": 4, "the rest": 74}, "shares_within_0.3_eV_of_the_conduction_band_bottom_percent": {"Sc 3d": 87, "I 5p": 9, "the rest": 4}, "shares_of_the_highest_filled_state_percent": {"I 5p": 20, "Sc 3d": 3, "the rest": 77}, "shares_of_the_lowest_empty_state_percent": {"Sc 3d": 85, "I 5p": 10, "the rest": 5}}, "ground_state": {"method": "r²SCAN+rVV10", "program": "our DFT code", "energy_above_hull_meV_per_atom": 95, "magnetic_order": "none"}, "notes_on_the_results": {"notes": ["Part of Sc 3d lies far down, among the s bands, which pull its lower mark down to −7.4 eV, and can pull its centre too, which comes out at −2.43 eV, so neither is given as a value.", "The rest of the states lies in shells that aren't named, such as most elements' outer s, or in no orbital, as between the atoms. At the valence-band top it is so large that the named shells are a poor description. Most metals' empty p shells aren't projected on, so their neighbours' counts and shares take in part of that weight.", "The remaining notes are on the crystal's structure and ground state.", "The crystal's relaxation began in space group P-1 with 10 atoms in the primitive cell, and ended within 0.03 Å of the higher symmetry of space group C2/m."]}, "run_times": {"this_property": ["Our DFT code, r²SCAN+rVV10 single point with density of states (10 atoms, 48 k-points, 486-point k-mesh for the density of states): 59 s on 16 vCPUs (Intel Xeon)."]}}